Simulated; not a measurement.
{"formula": "DyRhGe", "space_group": "Pnma", "property": "orbital make-up of the electronic states", "method": {"name": "r²SCAN, with Löwdin's projections of the states", "program": "our DFT code", "known_error": "In our tests on 61 crystals, our DFT code and VASP agreed within 0.05 eV on a centre and 1 point on a share nine times in ten, but another choice of orbitals often changes a share by 10 to 60% of itself, and typically moves a centre by 0.1 eV, or by 0.3 for an early metal's d and 0.7 for a metal's p."}, "notes": ["Our DFT code projects the states on free atoms' orbitals, made orthogonal by Löwdin's method, and our own script averages over energy, so counts and shares are approximate.", "A shell's centre is the mean energy of the middle 80% of its filled states, over all its element's atoms, and its marks are the means around their 10% and 90% points. Its count includes its share of the bonds, so a formally empty shell has one too.", "Energies are from the Fermi level, and states are counted down to −12 eV, or −17 for Dy 5d, Ge 4s and Ge 4p. A shell may have gaps between its marks, so its centre is a mean and needn't be a level. Weight in a distant band can pull a mark far out, and the centre too.", "Densities of states are of both spins, and are converged to about 5%, except beside narrow peaks and in dips. Those at the Fermi level are averaged over about 0.1 eV, so beside a steep edge they take in its tail.", "The rest of the states lies in shells that aren't named, such as most elements' outer s, or in no orbital, as between the atoms. Most metals' empty p shells aren't projected on, so their neighbours' counts and shares take in part of that weight.", "The d shell of Dy is wide enough to take in part of the neighbours' states, so its weight in the filled states and at the Fermi level can be too high.", "The remaining notes are on the crystal's structure and ground state.", "Dy is calculated as trivalent, with its 4f electrons held in the core, so their moment and levels are left out. Its PAW file is pslibrary's, regenerated with an added f projector that was set by agreement with VASP."], "values": {"filled_shells": {"Dy 5d": {"electrons_per_atom": 2.1, "centre_eV": -2.59, "lower_mark_eV": -7.3, "upper_mark_eV": -0.5}, "Rh 4d": {"electrons_per_atom": 8.3, "centre_eV": -2.72, "lower_mark_eV": -4.4, "upper_mark_eV": -1.2}, "Ge 4s": {"electrons_per_atom": 1.3, "centre_eV": -9.22, "lower_mark_eV": -9.9, "upper_mark_eV": -5.6}, "Ge 4p": {"electrons_per_atom": 2.9, "centre_eV": -3.17, "lower_mark_eV": -4.9, "upper_mark_eV": -0.7}}, "states_at_the_fermi_level_per_eV_per_atom": 0.4, "mean_states_per_eV_per_atom_in_ranges_from_the_fermi_level": {"−1.5 to 0 eV": 0.61, "−0.3 to 0 eV": 0.49, "0 to 0.3 eV": 0.45, "0 to 1.5 eV": 0.5}, "shares_at_the_fermi_level_percent": {"Dy 5d": 34, "Rh 4d": 32, "Ge 4p": 25, "Ge 4s": 2, "the rest": 6}, "states_at_the_fermi_level_per_eV_per_atom_of_its_element": {"Dy 5d": 0.42, "Rh 4d": 0.38, "Ge 4s": 0.025, "Ge 4p": 0.31}}, "structure": {"cell": {"a": 6.914, "b": 4.294, "c": 7.5}, "sites": [["Dy", "4c", 0.001, 0.25, 0.1961], ["Rh", "4c", 0.1547, 0.25, 0.5685], ["Ge", "4c", 0.2896, 0.25, 0.8961]], "relaxed_in": "r²SCAN", "starting_structure": "a calculated one from the Materials Project"}, "ground_state": {"method": "r²SCAN", "program": "our DFT code", "energy_above_hull_meV_per_atom": 0, "magnetic_order_without_4f_moments": "none"}, "notes_on_the_results": {"notes": ["Within 1.5 eV of the Fermi level the density of states, per eV and atom and averaged over about 0.1 eV, is highest (0.85) at −0.80 eV. Within 1.5 eV of the Fermi level it is lowest (0.38) at +1.40 eV."]}, "run_times": {"this_property": ["Our DFT code, r²SCAN single point with density of states (12 atoms, 200 k-points, 1,350-point k-mesh for the density of states): 51 s on 16 vCPUs (AMD EPYC)."]}}